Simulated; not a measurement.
{"formula": "MnNi2Pt8", "space_group": "C2/m", "property": "plasma frequency and Fermi velocity", "method": {"name": "r²SCAN", "program": "The DFT code and BoltzTraP2 26.3.1", "known_error": "In our tests on 28 metals, its plasma frequencies missed the measured ones by 13% in the median and were mostly too high, most of all in the magnets Fe and FeSn, at 1.7 and 2.6 times the measured."}, "notes": ["BoltzTraP2 interpolated the bands from 7676 irreducible k-points. The sums over the Fermi surface are at 300 K, without spin–orbit coupling. The plasma frequency is Drude's, unscreened. All electrons are taken to have one mean free path λ, which isn't calculated. Correlations that make electrons heavier are left out.", "These are the figures of the magnetic order that is given, and can change much with that order.", "The remaining notes are on the crystal's structure and ground state.", "r²SCAN can give a metal moments that are too large, or that the real one lacks, and can choose the wrong order."], "structure": {"cell": {"a": 13.909, "b": 3.884, "c": 6.154, "beta": 106.43}, "sites": [["Mn", "2a", 0, 0, 0], ["Ni", "4i", 0.2749, 0, 0.3634], ["Pt", "4i", 0.0986, 0, 0.4551], ["Pt", "4i", 0.1816, 0, 0.9208], ["Pt", "4i", 0.3589, 0, 0.8047], ["Pt", "4i", 0.4534, 0, 0.2734]], "relaxed_in": "r²SCAN", "starting_structure": "a calculated one from the Alexandria database"}, "values": {"plasma_frequency_eV": 3.61, "rms_fermi_velocity_1e5_m_per_s": 3.04, "resistivity_times_mean_free_path_1e-16_ohm_m2": 13.9, "lowest_plasma_frequency_eV": 3.2, "highest_plasma_frequency_eV": 3.85, "resistivity_times_mean_free_path_along_best_axis_1e-16_ohm_m2": 11.5, "resistivity_times_mean_free_path_along_worst_axis_1e-16_ohm_m2": 18.9, "spin_polarisation_of_current_percent": 29}, "ground_state": {"method": "r²SCAN", "program": "dft", "energy_above_hull_meV_per_atom": 39, "magnetic_order": "ferromagnetic"}, "notes_on_the_results": {"notes": ["The plasma frequency is 3.85 eV at 31° from [101], 3.75 along b and 3.20 at 12° from [10−1], with a root mean square of 3.61.", "The resistivity times λ is 11.5 × 10⁻¹⁶ Ω m² along b, 13.1 at 31° from the normal to the ab plane and 18.9 at 11° from [10−1], with a harmonic mean of 13.9.", "The mean plasma frequency is 2.90 eV for the majority spin and 2.15 eV for the minority spin, which add in squares. In these sums the two spins have 0.35 and 0.43 states per eV and atom, with root-mean-square velocities of 3.63 and 2.44 × 10⁵ m/s. With one relaxation time, the current's spin polarisation is 29%, in favour of the majority spin."]}, "run_times": {"this_property": ["r²SCAN single point with band energies, 39 runs (11 atoms, 600 k-points, spin-polarised): from 46 s (bands at 365 k-points) to 90 s (bands at 366 k-points) on 16 vCPUs, summing to 39 min.", "BoltzTraP2, band interpolation and Boltzmann transport, 4 runs (11 atoms): from 10 s (17 bands, 128 irreducible k-points) to 48 s (18 bands, 2,799 irreducible k-points) on 4 vCPUs (AMD EPYC), summing to 87 s.", "BoltzTraP2, band interpolation and Boltzmann transport (11 atoms, 18 bands, 7,676 irreducible k-points): 2.7 min on 32 vCPUs (AMD EPYC).", "Together these used 12 vCPU-hours."]}}